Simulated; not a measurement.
{"formula": "CsPdPaSe3", "space_group": "P2_1/m", "property": "Bader charges", "method": {"name": "r²SCAN+rVV10, with Bader's analysis of the density", "program": "our DFT code", "known_error": "In our tests on over 100 crystals, our DFT code's and VASP's mean charges of an element differed by 0.01 e in the median, and by about 0.3 e at most, in perchlorates, where our DFT code's match a calculation with all the electrons."}, "notes": ["Sites are numbered by element in the order of the structure's list, and are given only where an element's atoms differ by 0.05 e or more.", "A Bader charge is not an oxidation state: in a salt it's usually smaller, and in an alloy it also counts how the atoms share the space.", "Our own script averages the atoms' charges, and gives any maximum of the density on a bond between two like atoms of a non-metal or metalloid to those atoms.", "Electrons between the atoms, as in an electride, count as an atom's unless the density has a maximum there.", "The values leave out spin–orbit coupling.", "The remaining notes are on the crystal's structure and ground state.", "Few compounds of Pa have been made, so a missing competing phase is likelier than usual.", "r²SCAN puts the filled 5f levels of protactinium too high and the empty ones too low, which can close a gap, and then makes its magnetic order unreliable."], "caution": "The crystal's structure or ground state is in some doubt; see the notes after the results.", "values": {"mean_charges_e": {"Cs": 0.79, "Pd": -0.12, "Pa": 2.07, "Se": -0.91}, "charges_of_unlike_sites_e": {"Se1": -0.94, "Se2": -1.07, "Se3": -0.73}, "mean_basin_volumes_Å3": {"Cs": 37.2, "Pd": 19.9, "Pa": 19.9, "Se": 32.7}}, "structure": {"cell": {"a": 9.259, "b": 4.135, "c": 10.215, "beta": 114.48}, "sites": [["Cs", "2e", 0.2362, 0.25, 0.269], ["Pd", "2e", 0.0923, 0.25, 0.6132], ["Pa", "2e", 0.7006, 0.25, 0.1701], ["Se", "2e", 0.1148, 0.25, 0.8712], ["Se", "2e", 0.53, 0.25, 0.8599], ["Se", "2e", 0.7811, 0.25, 0.4559]], "relaxed_in": "r²SCAN+rVV10", "starting_structure": "a calculated one from the Alexandria database"}, "ground_state": {"method": "r²SCAN+rVV10", "program": "our DFT code", "energy_above_hull_meV_per_atom": 30, "magnetic_order": "ferromagnetic", "kind_of_order_is_decided_in_this_method": false}, "notes_on_the_results": {"notes": ["The remaining notes are on the crystal's structure and ground state.", "The magnetic order is undecided, since the lowest states are too close to rank with confidence. DFT often gives a metal weak moments that the real one lacks, so this one's may not be real.", "Spin–orbit coupling takes the ground state's density of states at the Fermi level from 0.40 to 0.52 per eV per atom.", "Spin–orbit coupling takes the ground state's largest spin moment from 0.16 to 0.11 μB."]}, "run_times": {"this_property": ["Our DFT code, r²SCAN+rVV10 single point with Bader charges (12 atoms, 240 k-points, spin-polarised): 2.2 min on 16 vCPUs (Intel Xeon)."]}}